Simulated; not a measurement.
{"formula": "Y2Cu2B2CN", "space_group": "P4mm", "property": "optical response and colour of a metal", "method": {"name": "r²SCAN", "program": "dft", "known_error": "In our tests on 21 metals, its reflectance near 633 nm missed the measured one by 4 percentage points in the median, but by 19 to 28 in copper, TiN and AuAl₂, and in an earlier test by 38 in VN."}, "notes": ["The spectrum is that of independent particles, without local fields or spin–orbit coupling. The free electrons' damping isn't calculated, but taken as 0.1 eV. The transitions between bands are smeared by 0.1 eV, and their lifetimes, which would smooth peaks and dips, are left out.", "A reflectance is a flat surface's at normal incidence, and the colour is that of its mirror reflection in daylight. They and ε are means over polarisations. The film is free-standing and has that mean ε, and the sunlight is AM1.5G. The sphere is far smaller than the wavelength, and a value for a range is a mean over photon energy.", "r²SCAN puts the filled d bands of Cu too high, so any transitions from them begin too low, in a true metal by some tenths of an eV.", "The lowest plasmon is taken as the first energy at which ε₁ rises through zero with an ε₂ under 2, or under 5 if that zero is sharp. The strongest peak of energy loss can lie far higher. Over 8 eV ε₁ often grazes zero, so the plasmon can be many eV wide, and another zero could have counted. Its energy hasn't been tested against measurement."], "values": {"unscreened_plasma_energy_of_free_electrons_eV": 3.78, "least_unscreened_plasma_energy_over_polarisations_eV": 2.74, "polarisation_of_plasmon_and_onset": "across c", "lowest_plasmon_eV": 17.22, "interband_onset_eV": null, "reflectance_percent": {"450 nm": 36, "550 nm": 44, "633 nm": 57, "650 nm": 58}, "permittivity_at_633_nm": {"ε1": -8.2, "ε2": 12}, "interband_ε2": {"0.5 eV": 39, "0.75 eV": 23, "1 eV": 20, "1.25 eV": 23, "1.5 eV": 21, "2 eV": 11, "3 eV": 6.5, "5 eV": 5.1}, "plasmonic_quality_−ε1/ε2_at_633_nm": 0.66, "colour_CIELAB": {"L*": 73, "a*": 7, "b*": 11, "C*": 13}, "sunlight_absorbed_by_an_opaque_piece_percent": 46, "daylight_through_a_10_nm_film_percent": 46, "width_of_hyperbolic_range_eV": 0.0, "absorption_of_a_small_sphere_in_water_um2_per_um3": {"400 to 700 nm": 27, "700 to 1350 nm": 7.3}, "mean_interband_ε2_from_800_to_2500_nm": 23}, "structure": {"cell": {"a": 3.531, "c": 7.831}, "sites": [["Y", "1a", 0, 0, 0], ["Y", "1b", 0.5, 0.5, 0.3196], ["Cu", "2c", 0.5, 0, 0.669], ["B", "1a", 0, 0, 0.4932], ["B", "1b", 0.5, 0.5, 0.8399], ["C", "1a", 0, 0, 0.3068], ["N", "1b", 0.5, 0.5, 0.0216]], "relaxed_in": "r²SCAN", "starting_structure": "a calculated one from the Open Quantum Materials Database"}, "ground_state": {"method": "r²SCAN", "program": "dft", "energy_above_hull_meV_per_atom": 65, "magnetic_order": "none"}, "notes_on_the_results": {"notes": ["The free electrons' plasma energy is 3.78 eV (4.2 across c and 2.7 along c). The plasmon is given for light polarised across c, where the crystal conducts best. That polarisation's ε₁ first rises through zero at 2.22 eV, but with an ε₂ of 6.1 that is too damped to count as a plasmon. The lowest zero that is sharp, or has little loss, is the plasmon at 17.22 eV.", "Up to 8 eV, the mean ε₂ of the transitions between bands has local peaks of 7.5 at 4.4 eV and 5.7 at 6.8 eV. For light polarised across c, the ε₂ of the transitions between bands is already over 1 at 0.3 eV, the lowest energy that is looked at, so no onset is given. A clear window, in which it stays under 1 just above the plasmon, is looked for only where the plasmon lies under 5 eV.", "At 633 nm, by axis, ε is −3.3 + 7.1i across c and −18 + 23i along c. Depending on the polarisation, it reflects 49% across c and 73% along c, a contrast of 24 points.", "The absorption of a small sphere of it in water has no strong, clear peak between 0.5 and 5 eV, but rises to 55 μm² per μm³ by 5 eV. The sphere's plasmon needs ε₁ near −3.5 and a small ε₂.", "From 2.22 eV to 4.16 eV, ε₁ is negative for one polarisation and positive for another, and that is the widest of several such stretches. But to count as hyperbolic it has to be larger in size than ε₂ in both, and no such range is 0.05 eV wide. Within that stretch it comes nearest at 3.72 eV, where ε is 3.0 + 4.4i across c and −1.7 + 6.3i along c."]}, "run_times": {"this_property": ["r²SCAN single point with independent-particle optics (8 atoms, 576 k-points, 81 bands, k·p interpolation between the k-points): 41 s on 4 vCPUs (AMD EPYC)."]}}